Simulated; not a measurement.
{"formula": "TaFeCo", "space_group": "Imma", "property": "plasma frequency and Fermi velocity", "method": {"name": "r²SCAN", "program": "The DFT code and BoltzTraP2 26.3.1", "known_error": "In our tests on 28 metals, its plasma frequencies missed the measured ones by 13% in the median and were mostly too high, most of all in the magnets Fe and FeSn, at 1.7 and 2.6 times the measured."}, "notes": ["BoltzTraP2 interpolated the bands from 1000 irreducible k-points. The sums over the Fermi surface are at 300 K, without spin–orbit coupling. The plasma frequency is Drude's, unscreened. All electrons are taken to have one mean free path λ, which isn't calculated. Correlations that make electrons heavier are left out.", "These are the figures of the magnetic order that is given, and can change much with that order.", "The remaining notes are on the crystal's structure and ground state.", "r²SCAN puts the magnetic metals Cr, Fe and Co too low in energy beside many of their compounds, so one that has been made can seem unstable, most of all where that element is among its competing phases.", "r²SCAN can give a metal moments that are too large, or that the real one lacks, and can choose the wrong order."], "caution": "The crystal's structure or ground state is in some doubt; see the notes after the results.", "structure": {"cell": {"a": 4.754, "b": 4.941, "c": 6.674}, "sites": [["Ta", "4e", 0, 0.25, 0.6198], ["Fe", "4c", 0.25, 0.25, 0.25], ["Co", "4a", 0, 0, 0]], "relaxed_in": "r²SCAN", "starting_structure": "a calculated one from the Alexandria database"}, "values": {"plasma_frequency_eV": 3.69, "rms_fermi_velocity_1e5_m_per_s": 2.5, "resistivity_times_mean_free_path_1e-16_ohm_m2": 9.67, "lowest_plasma_frequency_eV": 3.55, "highest_plasma_frequency_eV": 3.79, "resistivity_times_mean_free_path_along_best_axis_1e-16_ohm_m2": 9.28, "resistivity_times_mean_free_path_along_worst_axis_1e-16_ohm_m2": 10.4, "spin_polarisation_of_current_percent": 37}, "ground_state": {"method": "r²SCAN", "program": "dft", "energy_above_hull_meV_per_atom": 87, "magnetic_order": "ferromagnetic", "kind_of_order_is_decided_in_this_method": false}, "notes_on_the_results": {"notes": ["The plasma frequency is 3.79 eV along c, 3.73 along b and 3.55 along a, with a root mean square of 3.69.", "The resistivity times λ is 9.28 × 10⁻¹⁶ Ω m² along c, 9.46 along b and 10.4 along a, with a harmonic mean of 9.67.", "The mean plasma frequency is 3.06 eV for the majority spin and 2.07 eV for the minority spin, which add in squares. In these sums the two spins have 0.66 and 0.44 states per eV and atom, with root-mean-square velocities of 2.67 and 2.21 × 10⁵ m/s. With one relaxation time, the current's spin polarisation is 37%, in favour of the majority spin.", "The remaining notes are on the crystal's structure and ground state.", "The magnetic order is undecided, since the lowest states are too close to rank with confidence."]}, "run_times": {"this_property": ["r²SCAN single point with band energies, 6 runs (6 atoms, 1,152 k-points, spin-polarised): from 17 s (bands at 171 k-points) to 23 s (bands at 500 k-points) on 16 vCPUs (AMD EPYC), summing to 2.0 min.", "BoltzTraP2, band interpolation and Boltzmann transport, 3 runs (6 atoms): from 8 s (13 bands, 428 irreducible k-points) to 20 s (14 bands, 1,000 irreducible k-points) on 4 vCPUs (Intel Xeon), summing to 40 s.", "Together these used 34 vCPU-minutes."]}}